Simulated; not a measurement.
{"formula": "Cs2La2CeO6", "space_group": "C2/m", "property": "Bader charges", "method": {"name": "r²SCAN, with Bader's analysis of the density", "program": "our DFT code", "known_error": "In our tests on over 100 crystals, our DFT code's and VASP's mean charges of an element differed by 0.01 e in the median, and by about 0.3 e at most, in perchlorates, where our DFT code's match a calculation with all the electrons."}, "notes": ["A Bader charge is not an oxidation state: in a salt it's usually smaller, and in an alloy it also counts how the atoms share the space.", "Our own script averages the atoms' charges, and gives any maximum of the density on a bond between two like atoms of a non-metal or metalloid to those atoms.", "The remaining notes are on the crystal's structure and ground state.", "The gap in r²SCAN is typically 20 to 30% too narrow, by our tests."], "values": {"mean_charges_e": {"Cs": 0.83, "La": 2.08, "Ce": 2.28, "O": -1.35}, "mean_basin_volumes_Å3": {"Cs": 35.1, "La": 19.9, "Ce": 16.6, "O": 17.9}}, "structure": {"cell": {"a": 6.405, "b": 11.031, "c": 7.265, "beta": 106.5}, "sites": [["Cs", "4g", 0, 0.167, 0], ["La", "4h", 0, 0.3344, 0.5], ["Ce", "2c", 0, 0, 0.5], ["O", "4i", 0.2545, 0, 0.3415], ["O", "8j", 0.2052, 0.1613, 0.6563]], "relaxed_in": "r²SCAN", "starting_structure": "a calculated one from the Alexandria database"}, "ground_state": {"method": "r²SCAN", "program": "our DFT code", "energy_above_hull_meV_per_atom": 23, "magnetic_order": "none"}, "notes_on_the_results": {"notes": ["The basins leave out 5% of the cell, where the density is under 0.001 electrons per bohr³."]}, "run_times": {"this_property": ["Our DFT code, r²SCAN single point with Bader charges (11 atoms, 180 k-points): 47 s on 4 vCPUs (Intel Xeon)."]}}